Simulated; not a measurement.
{"formula": "Co2GeF8", "space_group": "P-1", "property": "magnetic ground state among collinear orders", "method": {"name": "r²SCAN+U (U = 2.3 eV on Co)", "program": "dft", "known_error": "On oxides and halides with a U in our tests, it told rightly whether a magnet has a net moment or is an antiferromagnet in 158 of 184, missed measured ordered moments by 0.3 μB on average, and gave an order to 10 of 11 that really have none. Its competing phases and elements may have used any of our builds. Put on one zero, their energies agreed within 0.13 meV per atom in nine of ten, but about one magnetic run in fifty ended in another state."}, "notes": ["The moments are spins alone, and a site's is that within a sphere whose radius is about 0.4 of its atom's shortest bond.", "A label such as F3 counts that element's sites, in the structure's order.", "The crystal's structure is within 0.1 Å of space group C2/m.", "In our tests on five chlorides and bromides, the gap in r²SCAN with a U was up to 1.5 eV too narrow. We have tested no fluoride, whose gap may be several eV too narrow.", "With a U, an order of the d orbitals can distort a crystal far more than it really does."], "caution": "Some of these results are doubtful; see the notes after them.", "values": {"magnetic_order": "antiferromagnetic", "kind_of_order_is_decided_in_this_method": true, "net_moment_μB_per_formula_unit": 0.0, "site_moments_μB": {"Co": [2.63, -2.63], "F3": [0.04, -0.04]}, "list_of_orders": [{"order": "the ground state's order (spins opposed in all of the Co–Co pairs at 3.05 Å, none at 3.09 Å, all at 4.25 Å, all at 4.45 Å and none at 4.54 Å)", "energy_meV_per_magnetic_atom": -10.6}, {"order": "spins opposed in all of the Co–Co pairs at 3.05 Å, none at 3.09 Å, all at 4.25 Å, none at 4.45 Å and all at 4.54 Å", "energy_meV_per_magnetic_atom": -10.5}, {"order": "spins opposed in all of the Co–Co pairs at 3.05 Å, none at 3.09 Å, all at 4.25 Å, all at 4.45 Å and all at 4.54 Å", "energy_meV_per_magnetic_atom": -10.2}, {"order": "spins opposed in all of the Co–Co pairs at 3.05 Å, none at 3.09 Å, all at 4.25 Å, none at 4.45 Å and none at 4.54 Å", "energy_meV_per_magnetic_atom": -9.7}, {"order": "parallel spins", "energy_meV_per_magnetic_atom": 0}]}, "structure": {"cell": {"a": 4.255, "b": 5.566, "c": 5.596, "alpha": 73.04, "beta": 88.71, "gamma": 88.12}, "sites": [["Co", "2i", 0.2553, 0.3744, 0.3792], ["Ge", "1a", 0, 0, 0], ["F", "2i", 0.2205, 0.0938, 0.7097], ["F", "2i", 0.2275, 0.7107, 0.0979], ["F", "2i", 0.2562, 0.6003, 0.604], ["F", "2i", 0.2591, 0.1576, 0.1504]], "relaxed_in": "r²SCAN+U (U = 2.3 eV on Co)", "starting_structure": "a calculated one from the Alexandria database"}, "ground_state": {"method": "r²SCAN+U", "program": "dft", "energy_above_hull_meV_per_atom": 68}, "notes_on_the_results": {"notes": ["By their coarse meshes of k-points, the list's energies can be several meV off.", "The crystal's relaxation began in space group C2/m with 11 atoms in the primitive cell, and didn't keep that symmetry.", "Spins are opposed in all of the Co–Co pairs at 3.05 Å and in none at 3.09 Å. The spins form alternating (−1 1 2) layers, 2.3 Å apart. The pairs that F bridges at over 140° are Co–F–Co at 4.25 Å (170°), all opposed.", "This is the lowest state found from 17 collinear starts. The list's distances and energies, per Co, are from rougher runs with fewer k-points, on the structure relaxed from parallel spins. With the full k-points, and relaxed only where that promised a gain, this state lies 10.6 meV per Co below parallel spins. Relaxing this order promised next to no gain, so its structure is the one to which the parallel start relaxed. The list leaves out further states, from −9.4 up.", "The electrons with a U may settle in several states, and this is the lowest that a search found in this cell. The orbitals with a U have less symmetry than the starting structure, and the atoms were free to follow. A run that starts from free atoms' orbitals, with high parallel spins, ends instead in another insulating state. That lies 22 meV per atom above the lowest state that a search of the orbitals finds, with both on a starting guess that a learned potential had relaxed and DFT hadn't."]}}